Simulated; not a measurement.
{"formula": "AgMnAsS3", "space_group": "P4_322", "property": "magnetic ground state among collinear orders", "method": {"name": "r²SCAN", "program": "dft", "known_error": "On insulators without a U in our tests, it told rightly whether a magnet has a net moment or is an antiferromagnet in 124 of 135, missed measured ordered moments by 0.4 μB on average, and gave an order to 9 of 22 that really have none. Its competing phases and elements may have used any of our builds. Put on one zero, their energies agreed within 0.13 meV per atom in nine of ten, but about one magnetic run in fifty ended in another state."}, "notes": ["The moments are spins alone, and a site's is that within a sphere whose radius is about 0.4 of its atom's shortest bond.", "A label such as Mn1 counts that element's sites, in the structure's order."], "caution": "Some of these results are doubtful; see the notes after them.", "structure": {"cell": {"a": 5.38, "c": 32.871}, "sites": [["Ag", "8d", 0.2272, 0.2574, 0.4678], ["Mn", "4c", 0.2904, 0.2904, 0.625], ["Mn", "4c", 0.7922, 0.7922, 0.625], ["As", "8d", 0.2376, 0.2574, 0.3], ["S", "8d", 0.1607, 0.2085, 0.0497], ["S", "8d", 0.1947, 0.3068, 0.3698], ["S", "8d", 0.2926, 0.3426, 0.5491]], "relaxed_in": "r²SCAN", "starting_structure": "a calculated one from the Materials Cloud three-dimensional crystals database, as copied in the data set Massive Atomic Diversity"}, "values": {"magnetic_order": "antiferromagnetic", "kind_of_order_is_decided_in_this_method": true, "net_moment_μB_per_formula_unit": 0.0, "site_moments_μB": {"Mn1": [4.31, -4.31], "Mn2": [4.29, -4.29]}, "list_of_orders": [{"order": "the ground state's order (spins opposed in half of the Mn1–Mn2 pairs at 3.81 Å, all of the Mn1–Mn1 pairs at 5.39 Å, all of the Mn2–Mn2 pairs at 5.39 Å and none at 8.54 Å)", "energy_meV_per_magnetic_atom": -60}, {"order": "spins opposed in half of the Mn1–Mn2 pairs at 3.81 Å, all of the Mn1–Mn1 pairs at 5.39 Å, all of the Mn2–Mn2 pairs at 5.39 Å and half at 8.54 Å", "energy_meV_per_magnetic_atom": -60}, {"order": "spins opposed in half of the Mn1–Mn2 pairs at 3.81 Å, all of the Mn1–Mn1 pairs at 5.39 Å, all of the Mn2–Mn2 pairs at 5.39 Å and all at 8.54 Å", "energy_meV_per_magnetic_atom": -59}, {"order": "parallel spins", "energy_meV_per_magnetic_atom": 0}]}, "ground_state": {"method": "r²SCAN", "program": "dft", "energy_above_hull_meV_per_atom": 21}, "notes_on_the_results": {"notes": ["By their coarse meshes of k-points, the list's energies can be several meV off.", "Spins are opposed in half of the Mn1–Mn2 pairs at 3.80 Å and in all of the Mn1–Mn1 pairs at 5.38 Å. The pairs that S bridges at over 140° are Mn–S–Mn at 5.38 Å (172°), all opposed.", "This is the lowest state found from 27 collinear starts. The list's distances and energies, per Mn, are from rougher runs with fewer k-points, on the structure relaxed from parallel spins. With the two compared states relaxed and with the full k-points, this state lies 61 meV per Mn below parallel spins. The list leaves out further states, from −36 up.", "Without a U, the gap in r²SCAN of a compound with moments on an open d shell can be several times too narrow."]}}